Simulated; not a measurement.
{"material": "La₂Sb on ZnO(10-10)", "family": "contacts to zinc oxide and gallium oxide", "design": {"semiconductor": "ZnO", "face": "(10-10)", "contact": "La2Sb"}, "name": "La₂Sb on ZnO(10-10)", "semiconductor": "ZnO", "semiconductor_face": "(10-10)", "contact": "La2Sb", "contact_structure": "relaxed from COD 2106121", "contact_space_group": "I4/mmm", "spin": "none, so any magnetic order is left out", "terminating_element": null, "segregated_element": null, "method": "Periodic cells of alternating semiconductor and contact, each with two interfaces and its own orientation of the contact, which takes the strain. The learned potential PET-MAD chose each cell's endings and arrangement. Our DFT code then relaxed all but the semiconductor's middle in r²SCAN (PAW, 480 eV). A barrier joins r²SCAN's Fermi level to the bulk's HSE06 band edges through the electrostatic potential in that middle, with spin–orbit coupling in the valence edge. It and the interface energy are means of the cell's two interfaces. The interface energy is against the bulk semiconductor and the strained contact, whose strain energy is the learned potential's, at the chemical potentials given, which are in the middle of any range that is left free, and against the pure element for any added atoms. That with no reservoir has each cell at the potentials that favour it least, of those that the two crystals allow. A relaxation has settled once its forces are under 0.12 eV/Å and the next step promises under 0.03 eV, or once they are under 0.35 eV/Å and two steps have gained under 0.03 eV.", "check_against_measurements": {"summary": "This method failed its comparison with measurements on such contacts. Against published electron barriers of 28 contacts on ZnO and β-Ga₂O₃, it was 0.57 eV off (root mean square), and 0.28 eV too low on average. The difference between two contacts was 0.75 eV off, which is worse than the 0.25 eV of predicting none, as it makes barriers vary with the metal far more than measured ones do. Compounds and interface energies are unchecked. That comparison came before the search was made to favour stoichiometric faces, and a rerun of most of its cases was still worse than predicting none. The calculated gaps of ZnO and β-Ga₂O₃ are only 2.50 and 4.19 eV, against a measured 3.35 (as quoted in Allen's thesis, University of Canterbury, 2008) and 4.88 (as quoted by Mock et al., Physical Review B 96, 245205, 2017), so hole barriers are probably too low. So these values are this method's, and aren't known to be a real contact's.", "properties": {}}, "notes": ["every interface is clean and at 0 K; the search lets the outer 3 to 4 Å of each crystal mix, which for a reactive metal can take up most or all of the contact, as that may be only 11 Å thick", "the search is short and can miss the lowest arrangement, and the barriers have no image lowering or band bending", "the k-mesh is shifted to leave out the zone's centre, so states at a band's very edge aren't sampled; a negative barrier means that the Fermi level lies in the band, and its size is rough", "VASP supplied the band edges' small steps from the k-mesh to the true extrema, and the spin–orbit shift", "in choosing the cells, any more or less O than a stoichiometric face has was priced at whichever end of the semiconductor's range of chemical potentials favours it least"], "caution": "Some of these results are doubtful; see the notes after them.", "electron_barrier_eV": -0.3, "hole_barrier_eV": 2.8, "hse06_band_gap_eV": 2.5, "interface_energy_J_per_m2": -3.02, "interface_energy_with_no_reservoir_J_per_m2": -1.76, "values_are": "means over the cells", "cells_without_a_result": 0, "barrier_standard_error_eV": 0.27, "barrier_standard_error_is": "from the 0.27 eV by which such a contact's cells usually scatter", "chemical_potentials_against_the_elements_eV": {"Zn": -1.64, "O": -1.64, "La": -0.81, "Sb": -1.62}, "cells": [{"contact_face": "(001)", "contact_strains_percent": [5.9, -1.5], "area_angstrom2": 67.7, "formula": "La23O69Sb9Zn65", "electron_barrier_eV": -0.3, "hole_barrier_eV": 2.8, "interface_energy_J_per_m2": -3.02, "rough_electron_barriers_at_the_semiconductors_upper_and_lower_faces_from_the_field_in_its_middle_eV": [-0.48, -0.12], "k_mesh": [4, 4, 1], "largest_force_eV_per_angstrom": 0.097, "relaxation_settled": true, "thickest_mixed_layer_angstrom": 3.6, "contact_atoms": 32, "contact_atoms_over_3.6_angstrom_from_the_semiconductors": 12, "structure_from_the_learned_potential": {"lattice_angstrom": [[-6.478, 0.0, 0.0], [-3.239, -10.451, 0.0], [1.487, -1.162, 39.696]], "species": ["La", "La", "Sb", "Sb", "Sb", "La", "O", "O", "Zn", "La", "O", "La", "O", "La", "La", "O", "O", "O", "La", "Zn", "Zn", "Zn", "O", "Zn", "Zn", "Zn", "Zn", "O", "O", "Zn", "Zn", "O", "O", "Zn", "O", "O", "Zn", "O", "O", "Zn", "Zn", "Zn", "Zn", "O", "Zn", "O", "Zn", "O", "Zn", "O", "Zn", "O", "Zn", "O", "Zn", "O", "Zn", "O", "Zn", "O", "Zn", "O", "Zn", "O", "Zn", "O", "Zn", "O", "Zn", "O", "Zn", "O", "Zn", "O", "Zn", "O", "Zn", "O", "Zn", "O", "Zn", "O", "Zn", "O", "Zn", "O", "Zn", "O", "Zn", "O", "Zn", "O", "Zn", "O", "Zn", "O", "Zn", "O", "Zn", "O", "Zn", "O", "Zn", "O", "Zn", "O", "Zn", "Zn", "Zn", "Zn", "O", "O", "O", "O", "Zn", "Zn", "O", "O", "O", "Zn", "O", "Zn", "Zn", "Zn", "O", "Zn", "O", "Zn", "O", "O", "Zn", "Zn", "O", "O", "O", "O", "Zn", "La", "La", "La", "O", "O", "Zn", "O", "O", "O", "La", "La", "La", "Zn", "Zn", "Sb", "Sb", "Sb", "La", "La", "La", "La", "La", "La", "Sb", "Sb", "Sb", "La", "La", "La"], "cartesian_positions_angstrom": [[-7.804, -9.914, -15.505], [-1.498, -3.217, -15.261], [-4.552, -9.685, -15.1], [-4.724, -2.738, -15.095], [-8.074, -6.507, -14.828], [-4.86, -6.023, -14.401], [-7.458, -9.884, -13.273], [-1.534, -3.085, -13.033], [-6.037, -8.396, -12.882], [-2.566, -1.006, -12.425], [-4.895, -5.196, -12.334], [-9.239, -8.865, -12.185], [-0.264, -0.654, -11.966], [-5.899, -2.924, -11.924], [-2.8, -4.792, -11.215], [-3.723, -2.526, -10.997], [-8.499, -7.088, -10.754], [-7.048, -4.326, -10.203], [-6.2, -6.472, -10.106], [-0.374, -0.47, -9.978], [-5.508, -9.38, -9.886], [-7.846, -9.948, -9.519], [-4.084, -5.567, -9.43], [-2.795, -1.606, -9.432], [-3.393, -7.699, -9.357], [-7.005, -2.712, -9.074], [-3.38, -5.322, -7.582], [-6.445, -7.05, -7.638], [-3.251, -1.959, -7.528], [-6.418, -0.1, -7.482], [-6.416, -10.353, -7.479], [-3.172, -7.302, -7.468], [-6.509, -2.139, -7.298], [-6.541, -5.252, -6.97], [-1.8, -4.608, -6.59], [-8.063, -9.84, -6.532], [-4.86, -7.86, -6.616], [-4.782, -9.847, -6.549], [-4.843, -4.591, -6.491], [-8.006, -7.855, -6.599], [-4.797, -2.614, -6.517], [-1.743, -2.622, -6.452], [-1.647, -5.244, -4.625], [-8.08, -7.21, -4.726], [-4.84, -5.259, -4.599], [-4.864, -7.228, -4.735], [-8.097, -10.453, -4.632], [-4.85, -1.979, -4.669], [-4.855, -10.434, -4.642], [-1.628, -1.966, -4.643], [-3.239, -7.831, -3.74], [-3.239, -9.811, -3.74], [-6.478, -7.831, -3.74], [-6.478, -9.811, -3.74], [-6.478, -2.605, -3.74], [-6.478, -4.585, -3.74], [-3.239, -2.605, -3.74], [-3.239, -4.585, -3.74], [-6.478, -5.218, -1.87], [-6.478, -7.198, -1.87], [-3.239, -5.218, -1.87], [-3.239, -7.198, -1.87], [-6.478, -10.444, -1.87], [-3.239, -1.973, -1.87], [-3.239, -10.444, -1.87], [-6.478, -1.973, -1.87], [-8.097, -7.831, -0.935], [-8.097, -9.811, -0.935], [-4.858, -7.831, -0.935], [-4.858, -9.811, -0.935], [-4.858, -2.605, -0.935], [-4.858, -4.585, -0.935], [-1.619, -2.605, -0.935], [-1.619, -4.585, -0.935], [-4.858, -5.218, 0.935], [-4.858, -7.198, 0.935], [-1.619, -5.218, 0.935], [-8.097, -7.198, 0.935], [-4.858, -10.444, 0.935], [-1.619, -1.973, 0.935], [-8.097, -10.444, 0.935], [-4.858, -1.973, 0.935], [-6.478, -7.831, 1.87], [-6.478, -9.811, 1.87], [-3.239, -7.831, 1.87], [-3.239, -9.811, 1.87], [-3.239, -2.605, 1.87], [-3.239, -4.585, 1.87], [-6.478, -2.605, 1.87], [-6.478, -4.585, 1.87], [-3.239, -5.218, 3.74], [-3.239, -7.198, 3.74], [-6.478, -5.218, 3.74], [-6.478, -7.198, 3.74], [-3.239, -10.444, 3.74], [-6.478, -1.973, 3.74], [-6.478, -10.444, 3.74], [-3.239, -1.973, 3.74], [-4.846, -7.833, 4.665], [-4.861, -9.81, 4.668], [-8.107, -7.841, 4.651], [-8.099, -9.82, 4.668], [-1.626, -2.62, 4.61], [-1.625, -4.595, 4.71], [-4.852, -2.615, 4.619], [-4.849, -4.593, 4.704], [-4.759, -5.282, 6.515], [-4.869, -0.007, 6.504], [-1.676, -5.277, 6.535], [-1.658, 0.01, 6.506], [-1.646, -1.995, 6.52], [-8.166, -7.236, 6.561], [-4.839, -2.01, 6.544], [-4.775, -7.246, 6.604], [-6.495, -2.755, 7.213], [-6.483, -7.797, 7.33], [-6.507, -9.792, 7.4], [-6.451, -4.713, 7.422], [-3.261, -9.882, 7.441], [-3.226, -2.617, 7.431], [-3.224, -4.625, 7.636], [-3.206, -7.913, 7.67], [-6.574, -0.32, 9.133], [-6.312, -5.592, 9.141], [-6.549, -2.266, 9.201], [-6.609, -9.554, 9.324], [-6.555, -7.506, 9.37], [-3.272, -5.506, 9.448], [-3.223, -2.184, 9.496], [-3.088, -7.422, 9.597], [-4.885, -3.023, 9.609], [-1.648, -3.17, 9.77], [-4.966, -10.242, 10.198], [-8.233, -10.227, 10.254], [-4.918, -4.792, 10.289], [-7.88, -4.942, 10.34], [-7.873, -7.075, 10.755], [-3.496, -9.006, 11.478], [-3.376, -0.959, 11.72], [-6.158, -4.366, 12.367], [-1.551, -2.58, 12.915], [-4.861, -2.507, 12.94], [-2.301, -6.341, 12.971], [-8.365, -10.044, 13.042], [-5.048, -10.007, 13.054], [-4.052, -5.298, 13.206], [-6.751, -8.885, 14.179], [-6.596, -1.038, 14.131], [-3.101, -3.555, 14.384], [-4.985, -6.383, 14.604], [-7.35, -5.964, 14.931], [-3.018, -7.689, 15.772], [-6.35, -3.828, 16.028], [-3.169, -0.808, 16.197], [-4.731, -2.556, 18.461], [-8.234, -5.636, 18.238], [-4.684, -9.305, 18.258], [-8.06, -9.3, 18.266], [-1.371, -2.255, 18.462], [-5.093, -6.182, 18.028], [-3.17, -0.556, 20.795], [-6.454, -4.25, 20.859], [-3.242, -7.554, 20.742], [-6.396, -0.491, 21.496], [-3.225, -4.269, 21.481], [-6.485, -7.596, 21.585]]}, "structure_relaxed_in_r2scan": {"lattice_angstrom": [[-6.478, 0.0, 0.0], [-3.239, -10.451, 0.0], [1.449, -1.168, 39.832]], "species": ["La", "La", "Sb", "Sb", "Sb", "La", "O", "O", "Zn", "La", "O", "La", "O", "La", "La", "O", "O", "O", "La", "Zn", "Zn", "Zn", "O", "Zn", "Zn", "Zn", "Zn", "O", "O", "Zn", "Zn", "O", "O", "Zn", "O", "O", "Zn", "O", "O", "Zn", "Zn", "Zn", "Zn", "O", "Zn", "O", "Zn", "O", "Zn", "O", "Zn", "O", "Zn", "O", "Zn", "O", "Zn", "O", "Zn", "O", "Zn", "O", "Zn", "O", "Zn", "O", "Zn", "O", "Zn", "O", "Zn", "O", "Zn", "O", "Zn", "O", "Zn", "O", "Zn", "O", "Zn", "O", "Zn", "O", "Zn", "O", "Zn", "O", "Zn", "O", "Zn", "O", "Zn", "O", "Zn", "O", "Zn", "O", "Zn", "O", "Zn", "O", "Zn", "O", "Zn", "O", "Zn", "Zn", "Zn", "Zn", "O", "O", "O", "O", "Zn", "Zn", "O", "O", "O", "Zn", "O", "Zn", "Zn", "Zn", "O", "Zn", "O", "Zn", "O", "O", "Zn", "Zn", "O", "O", "O", "O", "Zn", "La", "La", "La", "O", "O", "Zn", "O", "O", "O", "La", "La", "La", "Zn", "Zn", "Sb", "Sb", "Sb", "La", "La", "La", "La", "La", "La", "Sb", "Sb", "Sb", "La", "La", "La"], "cartesian_positions_angstrom": [[-7.735, -9.917, -15.572], [-1.425, -3.012, -15.304], [-4.484, -9.879, -15.29], [-4.66, -2.752, -15.214], [-8.046, -6.449, -14.903], [-4.813, -5.978, -14.459], [-7.402, -9.817, -13.377], [-1.448, -3.028, -13.107], [-6.005, -8.332, -12.936], [-2.544, -0.973, -12.434], [-4.861, -5.117, -12.437], [-9.189, -8.829, -12.232], [-0.261, -0.586, -12.012], [-5.858, -2.922, -11.923], [-2.799, -4.806, -11.183], [-3.635, -2.556, -11.076], [-8.656, -7.097, -10.722], [-7.102, -4.257, -10.139], [-6.156, -6.424, -10.0], [-0.285, -0.42, -10.014], [-5.52, -9.407, -9.847], [-7.784, -9.923, -9.61], [-4.215, -5.299, -9.429], [-2.915, -1.479, -9.47], [-3.281, -8.203, -9.298], [-6.856, -2.585, -9.085], [-3.407, -5.324, -7.657], [-6.452, -6.967, -7.581], [-3.228, -1.951, -7.547], [-6.384, -0.106, -7.445], [-6.425, -10.267, -7.524], [-3.192, -7.304, -7.551], [-6.516, -2.134, -7.233], [-6.548, -5.15, -6.977], [-1.836, -4.607, -6.592], [-8.063, -9.814, -6.486], [-4.869, -7.848, -6.645], [-4.771, -9.836, -6.541], [-4.829, -4.574, -6.476], [-8.023, -7.833, -6.629], [-4.758, -2.593, -6.538], [-1.766, -2.606, -6.456], [-1.657, -5.242, -4.651], [-8.086, -7.204, -4.72], [-4.836, -5.259, -4.619], [-4.861, -7.228, -4.73], [-8.095, -10.455, -4.64], [-4.848, -1.981, -4.657], [-4.856, -10.429, -4.668], [-1.631, -1.965, -4.625], [-3.239, -7.831, -3.74], [-3.239, -9.811, -3.74], [-6.478, -7.831, -3.74], [-6.478, -9.811, -3.74], [-6.478, -2.605, -3.74], [-6.478, -4.585, -3.74], [-3.239, -2.605, -3.74], [-3.239, -4.585, -3.74], [-6.478, -5.218, -1.87], [-6.478, -7.198, -1.87], [-3.239, -5.218, -1.87], [-3.239, -7.198, -1.87], [-6.478, -10.444, -1.87], [-3.239, -1.973, -1.87], [-3.239, -10.444, -1.87], [-6.478, -1.973, -1.87], [-8.097, -7.831, -0.935], [-8.097, -9.811, -0.935], [-4.858, -7.831, -0.935], [-4.858, -9.811, -0.935], [-4.858, -2.605, -0.935], [-4.858, -4.585, -0.935], [-1.619, -2.605, -0.935], [-1.619, -4.585, -0.935], [-4.858, -5.218, 0.935], [-4.858, -7.198, 0.935], [-1.619, -5.218, 0.935], [-8.097, -7.198, 0.935], [-4.858, -10.444, 0.935], [-1.619, -1.973, 0.935], [-8.097, -10.444, 0.935], [-4.858, -1.973, 0.935], [-6.478, -7.831, 1.87], [-6.478, -9.811, 1.87], [-3.239, -7.831, 1.87], [-3.239, -9.811, 1.87], [-3.239, -2.605, 1.87], [-3.239, -4.585, 1.87], [-6.478, -2.605, 1.87], [-6.478, -4.585, 1.87], [-3.239, -5.218, 3.74], [-3.239, -7.198, 3.74], [-6.478, -5.218, 3.74], [-6.478, -7.198, 3.74], [-3.239, -10.444, 3.74], [-6.478, -1.973, 3.74], [-6.478, -10.444, 3.74], [-3.239, -1.973, 3.74], [-4.844, -7.829, 4.684], [-4.86, -9.807, 4.661], [-8.11, -7.837, 4.668], [-8.099, -9.818, 4.662], [-1.627, -2.618, 4.627], [-1.624, -4.593, 4.703], [-4.85, -2.611, 4.643], [-4.849, -4.59, 4.694], [-4.753, -5.267, 6.525], [-4.872, -0.008, 6.509], [-1.682, -5.264, 6.547], [-1.656, 0.016, 6.512], [-1.648, -1.987, 6.525], [-8.176, -7.226, 6.562], [-4.84, -2.01, 6.56], [-4.771, -7.236, 6.604], [-6.504, -2.752, 7.245], [-6.487, -7.781, 7.335], [-6.509, -9.779, 7.394], [-6.448, -4.712, 7.422], [-3.26, -9.874, 7.443], [-3.218, -2.606, 7.471], [-3.225, -4.617, 7.65], [-3.208, -7.903, 7.696], [-6.559, -0.313, 9.144], [-6.324, -5.584, 9.154], [-6.552, -2.261, 9.227], [-6.602, -9.549, 9.326], [-6.55, -7.504, 9.369], [-3.252, -5.495, 9.484], [-3.229, -2.191, 9.518], [-3.084, -7.411, 9.613], [-4.893, -3.031, 9.644], [-1.638, -3.12, 9.905], [-4.96, -10.239, 10.192], [-8.232, -10.2, 10.251], [-4.918, -4.804, 10.298], [-7.891, -4.94, 10.324], [-7.847, -7.068, 10.799], [-3.531, -8.978, 11.473], [-3.399, -0.94, 11.732], [-6.134, -4.424, 12.402], [-1.562, -2.566, 12.839], [-4.866, -2.514, 12.868], [-2.265, -6.366, 13.091], [-8.369, -10.054, 13.042], [-5.082, -9.992, 13.046], [-4.068, -5.317, 13.236], [-6.763, -8.907, 14.216], [-6.605, -1.073, 14.078], [-3.082, -3.564, 14.369], [-4.99, -6.401, 14.625], [-7.359, -5.993, 15.082], [-3.014, -7.642, 15.803], [-6.313, -3.797, 15.995], [-3.209, -0.824, 16.258], [-4.704, -2.684, 18.578], [-8.267, -5.43, 18.303], [-4.675, -9.299, 18.216], [-8.121, -9.25, 18.266], [-1.242, -2.236, 18.415], [-5.098, -6.252, 17.989], [-3.137, -0.503, 20.773], [-6.466, -4.259, 20.929], [-3.27, -7.523, 20.714], [-6.367, -0.454, 21.425], [-3.22, -4.262, 21.442], [-6.496, -7.552, 21.624]]}}], "notes_on_the_results": {"notes": ["in cell 1 one or more of the contact's atoms have at least four O neighbours, as in their oxide, which the mixed layer's thickness can miss; the barrier is that of this reacted interface", "at electron barriers under 0.37 eV the Fermi level is inside r²SCAN's own conduction band, whose electrons may hold the barrier up", "in its cell the two crystals have mixed, so the interface isn't abrupt: the barrier there is that of the mixed layer found, and not of the contact's own crystal and face, and the interface energy includes the heat of that reaction, as far as this thin cell and short search let it go", "the search could add or remove atoms at the chemical potentials given, as if from a reservoir, and the interface energy includes what that gained; had the two crystals been their only source, with pure elements left over, the same cells would give −1.76 J/m², or less if those elements reacted in turn"]}, "run_times": ["structure search with the learned potential PET-MAD (166 atoms): 959 s on 16 vCPUs (AMD EPYC).", "r²SCAN relaxation in our DFT code (166 atoms): 594 s on 16 vCPUs (Intel Xeon).", "r²SCAN single point in our DFT code (166 atoms): 2,079 s on 16 vCPUs (Intel Xeon)."]}